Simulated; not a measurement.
{"formula": "TlNbOCl4", "space_group": "Pbca", "property": "orbital make-up of the electronic states", "method": {"name": "r²SCAN+rVV10, with Löwdin's projections of the states", "program": "our DFT code", "known_error": "In our tests on 61 crystals, our DFT code and VASP agreed within 0.05 eV on a centre and 1 point on a share nine times in ten, but another choice of orbitals often changes a share by 10 to 60% of itself, and typically moves a centre by 0.1 eV, or by 0.3 for an early metal's d and 0.7 for a metal's p."}, "notes": ["Our DFT code projects the states on free atoms' orbitals, made orthogonal by Löwdin's method, and our own script averages over energy, so counts and shares are approximate.", "A shell's centre is the mean energy of the middle 80% of its filled states, over all its element's atoms, and its marks are the means around their 10% and 90% points. Its count includes its share of the bonds, so a formally empty shell has one too.", "What a shell has below the lowest energy that is counted, as in the 2s bands of N, O and F, is left out, so its count can be short.", "Energies are from the valence-band top, and states are counted down to −12 eV, or −17 for Tl 6s. A shell may have gaps between its marks, so its centre is a mean and needn't be a level. Weight in a distant band can pull a mark far out, and the centre too.", "The shares of the highest filled and the lowest empty state are means over any states that are degenerate with them. Those within 0.3 eV can differ, since a flatter band nearby can outweigh that state.", "The rest of the states lies in shells that aren't named, such as most elements' outer s, or in no orbital, as between the atoms. Most metals' empty p shells aren't projected on, so their neighbours' counts and shares take in part of that weight.", "These states are calculated without spin–orbit coupling, which would split Tl 6p.", "The remaining notes are on the crystal's structure and ground state.", "A real form can lie above another if it is made at high pressure or temperature. DFT can also misrank two forms, as r²SCAN puts rutile above anatase, and hcp Co above bcc.", "The gap of a halide in r²SCAN+rVV10 is typically 25 to 35% too narrow, by our tests."], "caution": "The crystal's structure or ground state is in some doubt; see the notes after the results.", "structure": {"cell": {"a": 7.825, "b": 14.909, "c": 12.409}, "sites": [["Tl", "8c", 0.009, 0.1558, 0.1003], ["Nb", "8c", 0.1847, 0.5897, 0.7568], ["O", "8c", 0.0909, 0.0901, 0.7653], ["Cl", "8c", 0.1289, 0.6446, 0.9339], ["Cl", "8c", 0.1386, 0.0608, 0.3173], ["Cl", "8c", 0.1526, 0.7401, 0.6872], ["Cl", "8c", 0.1848, 0.5352, 0.5749]], "relaxed_in": "r²SCAN+rVV10", "starting_structure": "a calculated one from the Materials Project"}, "values": {"filled_shells": {"Tl 6s": {"electrons_per_atom": 2.0, "centre_eV": -2.67, "lower_mark_eV": -4.4, "upper_mark_eV": -0.3}, "Tl 6p": {"electrons_per_atom": 0.5, "centre_eV": -2.21, "lower_mark_eV": -3.7, "upper_mark_eV": -1.1}, "Nb 4d": {"electrons_per_atom": 2.8, "centre_eV": -3.47, "lower_mark_eV": -4.8, "upper_mark_eV": -1.9}, "O 2p": {"electrons_per_atom": 4.7, "centre_eV": -3.17, "lower_mark_eV": -5.1, "upper_mark_eV": -1.2}, "Cl 3p": {"electrons_per_atom": 5.3, "centre_eV": -1.86, "lower_mark_eV": -3.7, "upper_mark_eV": -0.7}}, "shares_within_0.3_eV_of_the_valence_band_top_percent": {"Cl 3p": 65, "Tl 6s": 29, "O 2p": 3, "Nb 4d": 2, "Tl 6p": 1, "the rest": 1}, "shares_within_0.3_eV_of_the_conduction_band_bottom_percent": {"Nb 4d": 70, "Cl 3p": 21, "Tl 6p": 5, "Tl 6s": 1, "the rest": 3}, "shares_of_the_highest_filled_state_percent": {"Cl 3p": 60, "Tl 6s": 34, "O 2p": 5, "Tl 6p": 1, "the rest": 1}, "shares_of_the_lowest_empty_state_percent": {"Nb 4d": 73, "Cl 3p": 16, "Tl 6p": 8, "the rest": 2}}, "ground_state": {"method": "r²SCAN+rVV10", "program": "our DFT code", "energy_above_hull_meV_per_atom": 6, "magnetic_order": "none"}, "notes_on_the_results": {"notes": ["The remaining notes are on the crystal's structure and ground state.", "The crystal lies 6 meV per atom above another structure of this formula, one from our own calculations in space group C2."]}, "run_times": {"this_property": ["Our DFT code, r²SCAN+rVV10 single point with density of states (56 atoms, 36 k-points, 140-point k-mesh for the density of states): 4.1 min on 16 vCPUs (AMD EPYC)."]}}